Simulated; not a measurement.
{"formula": "Ba3Mo2O2(PO4)4", "space_group": "P-1", "property": "magnetic ground state among collinear orders", "method": {"name": "r²SCAN+U (U = 2.7 eV on Mo)", "program": "dft", "known_error": "On oxides and halides with a U in our tests, it told rightly whether a magnet has a net moment or is an antiferromagnet in 158 of 184, missed measured ordered moments by 0.3 μB on average, and gave an order to 10 of 11 that really have none. Its competing phases and elements may have used one too. Put on one zero, their energies agreed within 0.13 meV per atom in nine of ten, but about one magnetic run in fifty ended in another state."}, "notes": ["The moments are spins alone, and a site's is that within a sphere whose radius is about 0.4 of its atom's shortest bond. That holds only a third to three quarters of a 4d or 5d ion's spin.", "A label such as Mo1 counts that element's sites, in the structure's order.", "The gap in r²SCAN+U may be too narrow, but a U on Mo or W can also open a gap in a crystal that is really a metal.", "A U can give moments to a compound with one d electron that really has none, as it does the metal SrVO₃, and VO₂, whose ions really pair."], "caution": "Some of these results are doubtful; see the notes after them.", "structure": {"cell": {"a": 4.841, "b": 9.247, "c": 17.949, "alpha": 88.02, "beta": 88.24, "gamma": 78.39}, "sites": [["Ba", "2i", 0.0387, 0.41, 0.3471], ["Ba", "2i", 0.2781, 0.9959, 0.7491], ["Ba", "2i", 0.403, 0.5951, 0.1455], ["Mo", "2i", 0.1947, 0.2351, 0.5525], ["Mo", "2i", 0.3304, 0.7731, 0.9482], ["P", "2i", 0.1305, 0.2635, 0.178], ["P", "2i", 0.1976, 0.1539, 0.9307], ["P", "2i", 0.2595, 0.8595, 0.5651], ["P", "2i", 0.3672, 0.7119, 0.3207], ["O", "2i", -0.006, 0.7995, 0.5426], ["O", "2i", 0.0069, 0.8244, 0.877], ["O", "2i", 0.0193, 0.5768, 0.8125], ["O", "2i", 0.112, 0.8423, 0.0425], ["O", "2i", 0.158, 0.0184, 0.5911], ["O", "2i", 0.1574, 0.176, 0.2522], ["O", "2i", 0.1719, 0.6981, 0.3892], ["O", "2i", 0.192, 0.2334, 0.855], ["O", "2i", 0.2287, 0.412, 0.5342], ["O", "2i", 0.2318, 0.8146, 0.2584], ["O", "2i", 0.2955, 0.5951, 0.963], ["O", "2i", 0.3334, 0.2388, 0.9874], ["O", "2i", 0.3536, 0.9937, 0.9243], ["O", "2i", 0.3763, 0.2252, 0.6537], ["O", "2i", 0.3968, 0.7611, 0.6285], ["O", "2i", 0.438, 0.2664, 0.1481], ["O", "2i", 0.4438, 0.8616, 0.4942], ["O", "2i", 0.4729, 0.5545, 0.2935]], "relaxed_in": "r²SCAN+U (U = 2.7 eV on Mo)", "starting_structure": "a calculated one from the Materials Project"}, "values": {"magnetic_order": "ferromagnetic", "kind_of_order_is_decided_in_this_method": false, "net_moment_μB_per_formula_unit": 2.0, "magnetisation_T": 0.059, "site_moments_μB": {"Mo1": 0.44, "Mo2": 0.44, "O9": -0.08, "O11": -0.09}, "list_of_orders": [{"order": "spins opposed in none of the Mo1–Mo1 pairs at 4.84 Å, none at 5.12 Å, all at 5.19 Å and all of the Mo1–Mo2 pairs at 8.14 Å", "energy_meV_per_magnetic_atom": 0.0}, {"order": "spins opposed in none of the Mo1–Mo1 pairs at 4.84 Å, none at 5.12 Å, all at 5.19 Å and none of the Mo1–Mo2 pairs at 8.14 Å", "energy_meV_per_magnetic_atom": 0.0}, {"order": "parallel spins", "energy_meV_per_magnetic_atom": 0}, {"order": "spins opposed in all of the Mo1–Mo1 pairs at 4.84 Å, none at 5.12 Å, all at 5.19 Å and none of the Mo1–Mo2 pairs at 8.14 Å", "energy_meV_per_magnetic_atom": 0.8}]}, "ground_state": {"method": "r²SCAN+U", "program": "dft", "energy_above_hull_meV_per_atom": 0}, "notes_on_the_results": {"notes": ["By their coarse meshes of k-points, the list's energies can be several meV off.", "The lowest orders that were compared lie within 1 meV per magnetic atom of each other, so in this method the crystal would order only below about 10 K, if at all, unless other pairs of spins couple more strongly.", "The magnetic order is undecided, since the lowest states are too close to rank with confidence. One of them has opposed spins and no net moment, and the values are for another.", "This is the lowest state found from 34 collinear starts. The list's distances and energies, per Mo, are from rougher runs with fewer k-points, on the structure relaxed from parallel spins. With the full k-points, and relaxed only where that promised a gain, the best other state lies within 0.1 meV per Mo of it. In the rougher runs, an opposed order at +0.8 meV per Mo has a gap in r²SCAN+U that is 0.16 eV wider than parallel spins'. The list leaves out further states, from 0.0 up.", "The electrons with a U may settle in several states, and this is the lowest that a search found in this cell."]}}